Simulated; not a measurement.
{"formula": "CuCr2PaO8", "space_group": "I-4m2", "property": "magnetic ground state among collinear orders", "method": {"name": "r²SCAN+U (U = 1 eV on Cr)", "program": "dft", "known_error": "On oxides and halides with a U in our tests, it told rightly whether a magnet has a net moment or is an antiferromagnet in 158 of 184, missed measured ordered moments by 0.3 μB on average, and gave an order to 10 of 11 that really have none."}, "notes": ["The moments are spins alone, and a site's is that within a sphere whose radius is about 0.4 of its atom's shortest bond.", "A label such as Cr1 counts that element's sites, in the structure's order.", "The values with spin–orbit coupling rest on a further run, with no atom moved and the spins started along c. All the others leave it out.", "Few compounds of Pa have been made, so a missing competing phase is likelier than usual.", "r²SCAN binds monovalent Cu in oxides too weakly against divalent Cu and the metal, by about 0.1 eV for each Cu atom in our test against measurement. So it makes Cu₂O unstable against CuO and Cu, though the real one is stable."], "caution": "Some of these results are doubtful; see the notes after them.", "structure": {"cell": {"a": 6.859, "c": 6.435}, "sites": [["Cu", "2a", 0, 0, 0], ["Cr", "2b", 0, 0, 0.5], ["Cr", "2c", 0, 0.5, 0.25], ["Pa", "2d", 0, 0.5, 0.75], ["O", "8i", 0.202, 0, 0.3352], ["O", "8i", 0.3105, 0, 0.9122]], "relaxed_in": "r²SCAN+U (U = 1 eV on Cr)", "starting_structure": "a calculated one from the Alexandria database"}, "values": {"magnetic_order": "antiferromagnetic", "kind_of_order_is_decided_in_this_method": true, "net_moment_μB_per_formula_unit": 0.0, "site_moments_μB": {"Cr1": [1.44, -1.44]}, "with_spin_orbit": {"sizes_of_spin_moments_μB": {"Cr": {"from": 0.0, "to": 1.44}}}, "without_it_on_the_same_k_points": {"sizes_of_spin_moments_μB": {"Cr": {"from": 0.0, "to": 1.44}}}, "list_of_orders": [{"order": "the ground state's order (spins opposed in all of the Cr1–Cr1 pairs at 5.82 Å, none at 6.43 Å and none at 6.86 Å)", "energy_meV_per_magnetic_atom": -1.7}, {"order": "spins opposed in half of the Cr1–Cr1 pairs at 5.82 Å, all at 6.43 Å and half at 6.86 Å", "energy_meV_per_magnetic_atom": -0.6}, {"order": "spins opposed in half of the Cr1–Cr1 pairs at 5.82 Å, none at 6.43 Å and all at 6.86 Å", "energy_meV_per_magnetic_atom": -0.1}, {"order": "spins opposed in half of the Cr1–Cr1 pairs at 5.82 Å, all at 6.43 Å and all at 6.86 Å", "energy_meV_per_magnetic_atom": -0.1}, {"order": "parallel spins", "energy_meV_per_magnetic_atom": 0}]}, "ground_state": {"method": "r²SCAN+U", "program": "dft", "energy_above_hull_meV_per_atom": 166}, "notes_on_the_results": {"notes": ["By their coarse meshes of k-points, the list's energies can be several meV off.", "Spins are opposed in all of the Cr1–Cr1 pairs at 5.82 Å and in none at 6.43 Å. The spins form alternating (100) layers, 3.4 Å apart.", "This is the lowest state found from six collinear starts. The list's distances and energies, per magnetic atom, are from rougher runs with fewer k-points, on the structure relaxed from parallel spins. With the full k-points, and relaxed only where that promised a gain, this state lies 1.7 meV per magnetic atom below parallel spins. Relaxing this order promised next to no gain, so its structure is the one to which the parallel start relaxed. The list leaves out the state without moments, which lies at +1366. The atoms that count as magnetic here are half of the Cr.", "The electrons with a U may settle in several states, and this is the lowest that a search found in this cell.", "In our tests on oxides of tetravalent or pentavalent Cr, so narrow a gap in r²SCAN with a U was typically a quarter of HSE06's. So it may be several times too narrow, though the only one that we could set against measurement was too wide."]}}